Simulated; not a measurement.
{"formula": "Co2VAl", "space_group": "Fm-3m", "property": "surface energy and work function", "of": {"face": "(1 1 1)", "terminations": ["Co, with Al at 0.83 Å beneath it as cut", "V, with Co at 0.83 Å beneath it as cut"]}, "method": {"name": "r²SCAN on a slab", "program": "dft", "known_error": "In our r²SCAN tests on four faces of Fe and Ni, work functions were 0.25 to 1.0 eV too low, and Fe's mean surface energy matched measurement; other magnets' are untested."}, "notes": ["Those differ slightly, which adds to the error of any difference between the runs, and can by itself fail a check.", "The surface stress is rough: in our test on one face of a metal, it went from 0.8 to 1.9 N/m with the mesh and the thickness.", "The moments are sizes, for each element's outermost atoms, however deep those lie. Each is within a sphere whose radius is about 0.4 of its atom's shortest bond, so a change in that bond at the face changes the value by that alone.", "The cut breaks 28.2 Co–V (2.48 Å), 21.2 Co–Co (2.86 Å), 21.2 V–Al (2.86 Å) and 14.1 Co–Al (2.48 Å) bonds per nm², for the two new faces together.", "The slab's two sides differ, so its energy and stress are their means, and any pair of numbers is in the order of the terminations.", "The slab is bare and stoichiometric. A learned potential (PET-OMat) chose its cut and starting positions, from which r²SCAN relaxed it, with its middle held. A reconstruction may have been missed, and no other thickness was tried.", "The remaining notes are on the crystal's structure and ground state.", "r²SCAN can give a metal moments that are too large, or that the real one lacks, and can choose the wrong order."], "caution": "Some of these results are doubtful; see the notes after them.", "values": {"mean_surface_energy_J_per_m2": 3.14, "work_function_eV": [3.89, 3.39], "mean_tensile_surface_stress_averaged_over_directions_N_per_m": 2.0, "outer_atoms_move_out_from_slab_middle_A": [{"Co": -0.25}, {"V": -0.13}], "moment_within_spheres_of_topmost_atoms_μB": [{"Co": 1.0}, {"Co": 0.75}], "their_moment_within_spheres_in_the_crystal_μB": [{"Co": 1.12}, {"Co": 1.12}]}, "structure": {"cell": {"a": 5.72}, "sites": [["Co", "8c", 0.25, 0.25, 0.25], ["V", "4a", 0, 0, 0], ["Al", "4b", 0.5, 0.5, 0.5]], "relaxed_in": "r²SCAN", "starting_structure": "a calculated one from the Materials Project", "slab": {"atoms": 16, "thickness_A": 13.2, "surface_cell": {"a": 4.04, "b": 4.04, "gamma": 120.0}}}, "ground_state": {"method": "r²SCAN", "program": "dft", "energy_above_hull_meV_per_atom": 0, "magnetic_order": "ferromagnetic"}, "notes_on_the_results": {"notes": ["The slab was started in the crystal's magnetic order, and no other was tried, but the spins of some Co atoms near a face turned over.", "Another cut of this face gives 3.08 J/m², as the mean of its two sides.", "Another cut of this face gives 3.14 J/m²."]}, "run_times": {"this_property": ["The learned potential PET-OMat, first guess at the structure, which DFT may not use (4 atoms): 13 s on 4 vCPUs (AMD EPYC).", "The learned potential PET-OMat, screening and relaxations of candidate slabs, 3 runs (at most 96 atoms): from 17 s (1 face) to 42 s (7 faces) on 16 vCPUs (Intel Xeon), summing to 79 s.", "r²SCAN relaxation in a fixed cell, 4 runs (spin-polarised, cell with vacuum): from 22 s (16 atoms, 81 k-points, 5 steps) to 3.0 min (32 atoms, 54 k-points, 7 steps) on 16 vCPUs (AMD EPYC), summing to 5.2 min.", "r²SCAN single point, 7 runs (spin-polarised): from 26 s (16 atoms, 196 k-points, cell with vacuum) to 3.7 min (32 atoms, 112 k-points, cell with vacuum) on 16 vCPUs (AMD EPYC), summing to 11 min.", "r²SCAN single point, 3 runs (4 atoms, spin-polarised): from 56 s (3,920 k-points) to 2.2 min (4,620 k-points) on 4 vCPUs (AMD EPYC), summing to 4.3 min.", "r²SCAN relaxation in a fixed cell, with its SCF unconverged, 2 runs (spin-polarised, cell with vacuum): 6.4 min (16 atoms, 81 k-points, 2 steps) and 17 min (32 atoms, 54 k-points) on 16 vCPUs (AMD EPYC).", "r²SCAN relaxation in a fixed cell (16 atoms, 81 k-points, spin-polarised, cell with vacuum, 6 steps): 6.5 min on 16 vCPUs (AMD EPYC).", "r²SCAN relaxation in a fixed cell (32 atoms, 54 k-points, spin-polarised, cell with vacuum, 10 steps): 85 min on 32 vCPUs (AMD EPYC).", "r²SCAN single point (16 atoms, 196 k-points, spin-polarised, cell with vacuum): 78 s on 16 vCPUs (AMD EPYC).", "Together these used 58 vCPU-hours.", "These runs were for 6 cuts of its faces together."]}}